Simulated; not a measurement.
{"formula": "TaNbVRh", "space_group": "P4mm", "property": "magnetic ground state among collinear orders", "method": {"name": "r²SCAN", "program": "dft", "known_error": "On metals of V to Ni other than oxides and halides in our tests, it told rightly whether a magnet has a net moment or is an antiferromagnet in 82 of 96, made strong magnets' net moments 14% too large on average, and gave moments to 13 of 22 that have no magnetic order. Its competing phases and elements may have used any of our builds. Put on one zero, their energies agreed within 0.13 meV per atom in nine of ten, but about one magnetic run in fifty ended in another state."}, "notes": ["The moments are spins alone, and a site's is that within a sphere whose radius is about 0.4 of its atom's shortest bond.", "The values with spin–orbit coupling rest on a further run, with no atom moved and the spins started along c. All the others leave it out.", "The polarisation is averaged over about 0.1 eV.", "Moments that are too large can reverse the polarisation's sign, as they do in iron.", "In our tests r²SCAN made most magnetic metals' net moments too large, a few by over half. A weak moment can be several times too large, and even a large one may not be real."], "caution": "Some of these results are doubtful; see the notes after them.", "values": {"magnetic_order": "ferromagnetic", "kind_of_order_is_decided_in_this_method": false, "net_moment_μB_per_formula_unit": 0.31, "magnetisation_T": 0.057, "site_moments_μB": {"Ta": -0.05, "Nb": -0.06, "V": 0.43}, "spin_polarisation_at_fermi_level_percent": 2, "with_spin_orbit": {"sizes_of_spin_moments_μB": {"V": 0.43}, "net_spin_moment_μB_per_formula_unit": 0.32}, "without_it_on_the_same_k_points": {"sizes_of_spin_moments_μB": {"V": 0.43}, "net_spin_moment_μB_per_formula_unit": 0.32}, "list_of_orders": [{"order": "parallel spins", "energy_meV_per_magnetic_atom": 0}, {"order": "no moments", "energy_meV_per_magnetic_atom": 5.2}]}, "structure": {"cell": {"a": 3.153, "c": 6.317}, "sites": [["Ta", "1a", 0, 0, 0], ["Nb", "1a", 0, 0, 0.4834], ["V", "1b", 0.5, 0.5, 0.2431], ["Rh", "1b", 0.5, 0.5, 0.7466]], "relaxed_in": "r²SCAN", "starting_structure": "a calculated one from the Alexandria database"}, "ground_state": {"method": "r²SCAN", "program": "dft", "energy_above_hull_meV_per_atom": 53}, "notes_on_the_results": {"notes": ["By their coarse meshes of k-points, the list's energies can be several meV off.", "The magnetic order is undecided, since the lowest states are too close to rank with confidence. One of them has no moments, and the values are for another. DFT often gives a metal weak moments that the real one lacks, so this one's may not be real.", "This is the lowest state found from ten collinear starts. The list's distances and energies, per V, are from rougher runs with fewer k-points, on the structure relaxed from parallel spins. With the two compared states relaxed and with the full k-points, the best other state lies 4.0 meV per V higher."]}}